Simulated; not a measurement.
{"formula": "La0.125Y0.875VO3", "space_group": "Pnma", "property": "random alloy", "of": {"alloy": "La1-xYxVO3", "x": 0.875}, "method": {"name": "r²SCAN+U (U = 1 eV on V) on a special quasirandom cell of 80 atoms, at 0 K and without the entropy of mixing; the gap is HSE06's without spin–orbit coupling, from that cell's highest filled level to its lowest empty one", "program": "The DFT code, and icet 4.0 for the arrangement", "known_error": "In our tests on seven magnetic oxides of Ti or V, HSE06's gap was 0.9 to 2.2 eV wider than the measured one."}, "notes": ["The gap is that of one small arrangement, whose outermost levels may lie on a few atoms, so it can differ in a larger cell.", "In our tests two codes' mixing energies differed by up to 1.3 meV per atom, which here would be 0.06 eV in the interaction parameter.", "r²SCAN+U can choose the wrong magnetic order for an end member, or give one to a crystal that really has none.", "The cell holds only 2 La atoms, so it is a rough stand-in for a random alloy.", "The distances are means over each shared site's 8 nearest atoms."], "values": {"band_gap_eV": 2.36, "mixing_energy_meV_per_atom": 8.4, "interaction_parameter_eV_per_shared_site": 0.384, "formation_energy_eV_per_atom": -3.276, "net_spin_moment_μB_per_atom": 0.4, "mean_sizes_of_spin_moments_in_atomic_spheres_μB": {"V": 1.52}, "density_g_per_cm3": 5.64, "volume_Å3_per_atom": 11.42, "volume_above_vegards_law_percent": 0.2, "mean_nearest_neighbour_distances_Å": {"La–O": 2.53, "Y–O": 2.43}}, "structure": {"cell": {"a": 5.681, "b": 7.574, "c": 5.309}, "sites": [[{"La": 0.125, "Y": 0.875}, "4c", 0.0678, 0.25, 0.4818], ["V", "4a", 0, 0, 0], ["O", "4c", 0.4591, 0.25, 0.6094], ["O", "8d", 0.1915, 0.5551, 0.6973]], "relaxed_in": "r²SCAN+U", "starting_structure": "one between the relaxed LaVO3 and YVO3, both begun in the structure of LaVO3, which is a measured one from the Crystallography Open Database"}, "ground_state": {"method": "r²SCAN+U", "program": "dft", "energy_above_hull_meV_per_atom": 8}, "notes_on_the_results": {"notes": ["The cell's spins were started in the ferromagnetic order that was found for YVO3, with its ions' orbitals filled as in the end members. Another cell, which was started in LaVO3's order, gave a mixing energy of 9.9 meV per atom, at x = 0.875. No other start was tried, so a lower state may exist, and a real alloy's spins may be disordered. The mixing energy is taken from each end member's own lowest state, which for LaVO3 is antiferromagnetic.", "The structure is the supercell's average, in LaVO3's symmetry, and the atoms lie up to 0.19 Å from its sites. A learned potential took the relaxation's first steps, and DFT finished it.", "The formation energy is relative to hcp Y (ferromagnetic in r²SCAN, unlike the real metal; the moments lower that metal by about 40 meV per Y atom), double hcp La, V's fitted energy and O₂'s fitted energy."]}, "run_times": {"this_property": ["r²SCAN+U single point, 22 runs (20 atoms): from 9 s (36 k-points, light settings) to 75 s (36 k-points, spin-polarised) on 4 vCPUs, summing to 13 min.", "r²SCAN+U single point, 42 runs (spin-polarised): from 11 s (20 atoms, 36 k-points, light settings) to 23 min (80 atoms, 48 k-points) on 16 vCPUs, summing to 64 min.", "r²SCAN+U search for the lowest filling of the orbitals, 6 runs (20 atoms, spin-polarised, light settings): from 95 s (12 k-points) to 5.2 min (18 k-points) on 4 vCPUs, summing to 17 min.", "r²SCAN+U relaxation, 4 runs (20 atoms, 36 k-points, spin-polarised): from 51 s (5 steps) to 4.1 min (14 steps) on 4 vCPUs (Intel Xeon), summing to 7.8 min.", "r²SCAN+U relaxation, 2 runs (20 atoms, 150 k-points, spin-polarised, 2 steps): 4 to 8 s each on one H100 GPU.", "r²SCAN+U relaxation, 9 runs (spin-polarised): from 18 s (20 atoms, 48 k-points, 2 steps) to 25 min (80 atoms, 3×3×3 k-mesh, 6 steps) on 16 vCPUs (AMD EPYC), summing to 42 min.", "r²SCAN+U single point with band energies, 6 runs (spin-polarised): from 21 s (20 atoms, 200 k-points, bands at 24 k-points) to 30 min (80 atoms, 48 k-points, bands at 120 k-points) on 16 vCPUs, summing to 82 min.", "r²SCAN+U single point with band energies, 2 runs (20 atoms, 150 k-points, spin-polarised): 47 s (bands at 30 k-points) and 94 s (bands at 52 k-points) on 4 vCPUs.", "The learned potential PET-OMat, first guess at the structure, which DFT may not use (20 atoms): 10 s on 4 vCPUs (AMD EPYC).", "The learned potential PET-OMat, relaxations of the shaken end members, with the choice of their supercell (80 atoms): 37 s on 4 vCPUs (AMD EPYC).", "icet and the learned potential PET-OMat, search for a special quasirandom structure, and its relaxation to start DFT from (80 atoms): 38 s on 4 vCPUs (AMD EPYC).", "r²SCAN+U relaxation, unconverged, 2 runs (80 atoms, 3×3×3 k-mesh, spin-polarised): 24 min (7 steps) and 42 min (6 steps) on 16 vCPUs (AMD EPYC).", "HSE06 single point with band energies (80 atoms, 8 k-points, bands at 2 k-points, spin-polarised): 12 min on 32 vCPUs (AMD EPYC).", "Together these used 77 vCPU-hours and 13 s of an H100.", "Its runs, timed or not, include those on its pure end members."]}}